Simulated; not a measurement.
{"formula": "CaMo(BO3)2", "space_group": "C2/c", "property": "refractive index and optical absorption", "method": {"name": "r²SCAN+U by independent particles, moved to HSE06's gap, without excitons, local fields, phonons or spin–orbit coupling", "program": "dft", "known_error": "We have no test on magnets, and in our tests on 54 other crystals with direct gaps over 1.2 eV, it missed the refractive index measured below the gap by 3% on average."}, "notes": ["Those differ slightly, which adds to the error of any difference between the runs, and can by itself fail a check.", "In a magnet one shift for all transitions is crude, and those within an ion's own shell, which colour many such crystals, are missing.", "The onsets share the error of HSE06's gap. In our one test on a magnet of a 4d or 5d metal HSE06's gap was about 2 eV wider than the measured one, and in 44 magnetic insulators of 3d metals it missed by 0.7 eV on average.", "Coordinates of k are in the reciprocal axes of the conventional cell.", "The remaining notes are on the crystal's structure and ground state.", "The gap in r²SCAN+U may be too narrow, but a U on Mo or W can also open a gap in a crystal that is really a metal.", "r²SCAN+U can choose the wrong magnetic order, or give one to a crystal that really has none."], "caution": "Some of these results are doubtful; see the notes after them.", "values": {"refractive_index_at_long_wavelengths": 1.93, "electronic_permittivity": 3.72, "refractive_index_at_589_nm": 2.06, "refractive_index_at_589_nm_by_polarisation": {"at 4° from a": 1.98, "along b": 2.01, "nearly perpendicular to the ab plane": 2.17}, "birefringence_at_long_wavelengths": 0.118, "birefringence_at_589_nm": 0.19, "abbe_number": null, "onset_of_direct_absorption_at_1_per_μm_eV": 2.16, "onset_above_band_gap_eV": 0.07, "onset_of_direct_absorption_at_10_per_μm_eV": 3.55, "direct_absorption_at_589_nm_per_μm": 0, "efficiency_of_an_ideal_solar_cell_0.5_μm_thick_by_direct_absorption_percent": 9.2}, "structure": {"cell": {"a": 8.364, "b": 9.18, "c": 6.008, "beta": 105.94}, "sites": [["Ca", "4e", 0, 0.1088, 0.25], ["Mo", "4e", 0, 0.6891, 0.25], ["B", "8f", 0.2141, 0.4091, 0.2181], ["O", "8f", 0.1083, 0.3055, 0.0924], ["O", "8f", 0.1276, 0.1308, 0.658], ["O", "8f", 0.1796, 0.4458, 0.7137]], "relaxed_in": "r²SCAN+U (U = 2.7 eV on Mo)", "starting_structure": "a calculated one from the Alexandria database"}, "ground_state": {"method": "r²SCAN+U", "program": "dft", "energy_above_hull_meV_per_atom": 67, "magnetic_order": "antiferromagnetic"}, "notes_on_the_results": {"notes": ["Every transition is moved up by 0.30 eV, which makes the least direct gap 2.16 eV, as in HSE06. The band gap in HSE06 is 2.09 eV, and without phonons nothing is absorbed between the two.", "The transition across r²SCAN+U's least direct gap, at the zone-boundary point k = (0, 1, 0), is weak: its Kane energy 2|p|²/m is 0.06 eV, as a mean over polarisations. No transition at that point up to 3.0 eV higher has a mean Kane energy of 1 eV.", "Some polarisation reaches 1 per μm at 2.16 eV, but from 2.53 to 3.37 eV none does, and only at 3.53 eV do they all. The first polarisation lies along c and the last at 8° from c, 9° apart. In between, the strongest absorption falls back to 0.00 per μm, at 2.89 eV.", "Up to 9 eV, the mean ε₂, smoothed, has 5 peaks, of which the lowest in energy and the most prominent are 1.1 at 3.6 eV, 1.6 at 4.8 eV, 1.8 at 5.2 eV and 3.5 at 8.0 eV.", "The mean index doesn't rise from 656 nm to 486, where it is 1.99 and 1.97, so it has no Abbe number.", "Sunlight (AM1.5G) offers 12.6 mA/cm² above the band gap of 2.09 eV, of which a film 500 nm thick on a mirror, with no reflection at its front, absorbs 5.6 by direct transitions. With only the radiative loss of a perfect absorber with that gap, a film's efficiency would be 9.2%.", "A weaker band lies below the main absorption, and the onset at 1 per μm may be either's.", "HSE06 can hold up moments and open a false gap in a compound of a 4d or 5d metal that is really a metal, as many ruthenates and molybdates are."]}, "run_times": {"this_property": ["HSE06 single point with band energies (20 atoms, 36 k-points, bands at 5 k-points, spin-polarised): 83 s on 16 vCPUs (AMD EPYC).", "PBEsol+U single point, 2 runs (20 atoms, 12 k-points, spin-polarised): 9 to 10 s each on 4 vCPUs (AMD EPYC).", "PBEsol+U search for the lowest filling of the orbitals (20 atoms, 12 k-points, spin-polarised, light settings): 35 s on 4 vCPUs (AMD EPYC).", "HSE06 single point with band energies (20 atoms, 36 k-points, bands at 5 k-points, spin-polarised): 4.3 min on 16 vCPUs (AMD EPYC).", "r²SCAN+U single point with independent-particle optics, 2 runs (20 atoms, 192 k-points, spin-polarised): 81 s (1 k-point for the optics, 48 empty bands) and 13 min (72 empty bands) on 16 vCPUs (AMD EPYC).", "Together these used 5.3 vCPU-hours."]}}